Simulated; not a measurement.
{"material": "amorphous Si₅₀Ba₂₅P₂₅ oxide", "nominal_atomic_percent": {"Ba": 8.7, "O": 65.22, "P": 8.7, "Si": 17.39}, "how_its_cells_were_made": "The learned potential PET-MAD-S 1.6 cooled 6 melts of about 100 atoms (starting temperature 4000 to 4400 K) at 88 to 96 K/ps, with its pressure corrected to DFT's, to 45% of their starting temperature, and then to 300 K in a few ps. VASP, in r²SCAN+rVV10 without spin, then relaxed each glass's atoms and volume at 0 K. Springs kept the hot anions from pairing. So fast a quench leaves more disorder than a real glass has, and the composition may really crystallise or unmix.", "cell": "Number 5 of 6. One cell's values scatter about the glass's.", "atoms_in_the_cell": {"Ba": 8, "O": 67, "P": 10, "Si": 17}, "structure": {"method": "A learned potential's quench, last relaxed in r²SCAN+rVV10 by our DFT code.", "cubic_cell_side_angstrom": 11.347, "positions_angstrom": {"Ba": [[11.1, 11.12, 8.65], [8.62, 7.69, 4.19], [10.09, 1.24, 1.04], [5.86, 1.7, 9.68], [1.84, 8.84, 4.64], [4.85, 5.33, 5.5], [6.08, 9.58, 6.97], [5.68, 5.36, 1.77]], "O": [[10.68, 9.61, 4.62], [0.35, 7.83, 0.22], [2.1, 8.14, 7.63], [3.95, 8.71, 2.95], [8.01, 1.33, 3.11], [3.26, 5.77, 3.46], [5.85, 3.6, 3.74], [6.85, 10.37, 10.83], [10.97, 4.02, 6.33], [9.71, 7.54, 1.63], [2.54, 1.31, 7.12], [3.27, 11.26, 0.58], [5.93, 0.84, 4.39], [8.92, 0.23, 10.22], [4.46, 8.06, 5.28], [9.3, 6.27, 6.53], [0.92, 6.53, 2.23], [4.43, 8.78, 8.77], [2.95, 10.85, 3.02], [4.34, 3.6, 8.35], [0.31, 2.3, 8.09], [9.67, 3.22, 3.32], [0.81, 0.71, 10.88], [10.47, 4.42, 8.81], [2.41, 10.57, 8.34], [6.94, 6.32, 10.96], [8.01, 9.82, 8.65], [2.22, 4.35, 1.48], [7.42, 4.5, 6.76], [9.75, 11.18, 6.62], [6.88, 6.89, 6.43], [10.13, 1.03, 4.33], [8.29, 2.57, 5.27], [1.34, 6.07, 6.3], [2.19, 3.69, 6.13], [8.21, 10.56, 4.5], [6.04, 9.64, 4.09], [6.99, 4.03, 9.81], [9.07, 9.09, 10.76], [1.57, 1.43, 1.91], [0.66, 6.41, 8.92], [7.87, 6.12, 8.63], [3.83, 4.68, 10.58], [6.76, 1.94, 7.4], [1.27, 4.23, 10.31], [2.92, 2.38, 11.2], [10.34, 5.15, 2.07], [6.59, 11.08, 2.03], [1.99, 1.51, 4.53], [3.11, 5.76, 8.3], [8.1, 5.29, 3.14], [4.88, 9.47, 0.89], [4.01, 1.91, 2.9], [3.42, 10.56, 6.03], [0.94, 4.67, 4.02], [5.41, 5.82, 9.01], [4.29, 2.46, 5.46], [5.97, 7.23, 3.5], [1.97, 8.95, 10.14], [7.48, 8.71, 1.42], [2.74, 6.88, 0.02], [9.64, 10.26, 1.74], [10.62, 5.72, 11.11], [9.25, 2.76, 7.62], [8.43, 3.66, 1.19], [2.18, 9.05, 1.27], [4.66, 0.25, 7.99]], "P": [[4.16, 4.88, 9.05], [3.35, 11.33, 7.31], [8.24, 10.23, 10.05], [9.02, 4.42, 2.33], [8.98, 2.02, 4.04], [1.86, 8.07, 0.1], [5.1, 8.4, 3.94], [7.93, 5.99, 7.03], [10.67, 3.32, 7.72], [6.88, 5.51, 9.73]], "Si": [[9.77, 10.83, 5.09], [1.77, 6.58, 7.79], [6.42, 9.85, 0.99], [2.49, 3.94, 11.3], [2.75, 2.22, 5.79], [9.09, 8.95, 1.08], [10.95, 6.54, 1.18], [0.98, 4.62, 5.61], [2.91, 9.04, 8.79], [2.63, 1.09, 3.09], [1.9, 5.35, 2.79], [7.83, 2.88, 6.82], [5.15, 2.23, 4.06], [0.08, 5.22, 9.85], [6.95, 11.18, 3.62], [3.5, 9.96, 1.68], [2.1, 1.02, 0.36]]}}, "density": {"method": "The volume that VASP's r²SCAN+rVV10 gave after the learned potential's quench.", "known_error": "It was 4% from the measured density (root mean square) in 45 oxide glasses and dense films.", "g_per_cm3": 3.36}, "thermal_conductivity": {"method": "Calculated by the harmonic theory of Allen and Feldman, in r²SCAN+rVV10 without spin, by our plane-wave PAW DFT code. That relaxed the cell's atoms again at its volume, to 0.003 eV/Å, and found its force constants by perturbation theory, at 500 eV and Γ. They were interpolated to 4×4×4 wavevectors, with the long-ranged forces of the Born charges. A mode's diffusivity sums its couplings to the others by the heat flux, and we gave that sum's delta function a Gaussian's standard deviation of 1.4 meV, which is four spacings of the lower half of the modes. The modes have Bose–Einstein statistics, and the structure is frozen at every temperature. Anharmonicity, the long free paths of sound waves, any electrons' heat and a film's interfaces are left out.", "known_error": "It usually reads low, and it failed its check on films. For about 55 bulk oxide glasses at room temperature, it gave a median 0.8 of the measured value, and 0.65 to 1.1 for eight in ten. About a quarter of those were measured as diffusivities, which we multiplied by our own heat capacities. For 19 oxide and nitride films the median was 0.8 too, but that range was 0.5 to 1.6, and it predicted the changes between one laboratory's films no better than assuming none. In–Zn and In–Ga–Zn oxides read 0.45 to 0.75, and no oxide of Hf or Zr could be checked. Other temperatures are nearly unchecked, and the cold values can be much lower still, as Si₃N₄'s was at 100 K.", "cautions": ["Some of these results are doubtful; see the notes after them."], "at_300_k_w_per_m_k": 0.57, "along_x_y_and_z_at_300_k_w_per_m_k": [0.523, 0.58, 0.609], "by_temperature_w_per_m_k": {"100 K": 0.305, "150 K": 0.402, "200 K": 0.474, "250 K": 0.528, "300 K": 0.57, "400 K": 0.63, "500 K": 0.669, "600 K": 0.695}, "notes_on_the_results": {"cautions": ["In this cell, some interpolated modes away from Γ are imaginary, and are left out."]}}, "dielectric_response": {"method": "Perturbation theory in r²SCAN+rVV10 by our DFT code, on a shifted 2×2×2 mesh, with the ions' part from the harmonic modes at Γ. One soft mode can dominate that part in a cell.", "known_error": "These weren't themselves checked against measurements. In 356 oxide cells both constants were a median 2% above those of a method in VASP, whose static constant erred by about 25% against measured oxides. That one was 1.6 to 1.8 times too high for five of nine films with much La or Zr, and only 0.4 to 0.6 of the four highest measured constants, those of Nb₂O₅, SrTa₂O₆, LaLuO₃ and a bismuth borate.", "electronic_dielectric_constant": 2.54, "static_dielectric_constant": 8.59, "mean_born_charges_e": {"Ba": 2.65, "O": -1.67, "P": 3.44, "Si": 3.3}}, "run_times": ["r²SCAN+rVV10 relaxation, perturbation theory with a field and Allen–Feldman sums in our DFT code (102 atoms): 522 s on 16 vCPUs (AMD EPYC)."]}